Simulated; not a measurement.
{"formula": "BaHfV2O8", "space_group": "P-3m1", "property": "phonon spectrum", "method": {"name": "harmonic phonons by finite displacements in r²SCAN", "program": "Our DFT code for the forces and phonopy 4.13 for the interpolation, with our own scripts for the force constants and sums", "known_error": "In our tests of r²SCAN, 11 of 136 crystals with a measured structure had an imaginary mode, and in 7 crystals whose lowest mode was at 20i to 73i cm⁻¹, VASP's lay within 9 cm⁻¹ of it."}, "notes": ["The force constants are from frozen waves at 4 distinct wavevectors, on a superlattice that is at least 11 Å across.", "The LO–TO splitting is from Born charges and ε∞ found by perturbation theory in our DFT code with r²SCAN.", "The zone's boundary is listed only where a wave doubles the cell.", "The dispersion's lines are in the reciprocal axes of the conventional cell, and run from Γ up to the wave that doubles the primitive cell. A point with * is interpolated, which is least sure for the lowest branches, and can make a real mode imaginary. At ζ = 0 the longitudinal modes have their shift for that direction.", "A negative frequency is an imaginary one.", "The values leave out spin–orbit coupling.", "The remaining notes are on the crystal's structure and ground state.", "In our tests on thirteen oxides of pentavalent V, the gap in r²SCAN was from 13% narrower than the measured one to 30% wider, and more often wider."], "caution": "Some of these results are doubtful; see the notes after them.", "values": {"has_imaginary_modes": true, "most_imaginary_frequency_cm-1": -39, "most_imaginary_at": "A", "highest_frequency_cm-1": 1015, "optical_frequencies_at_gamma_cm-1": [24, 24, 41, 97, 99, 99, 134, 144, 144, 189, 189, 196, 196, 220, 242, 305, 305, 351, 351, 361, 398, 411, 411, 428, 428, 746, 746, 780, 780, 872, 954, 956, 989], "frequencies_at_zone_boundary_cm-1": {"A": [-39, -39, 42, 48, 48, 82, 96, 100, 100, 129, 155, 155, 163, 163, 209, 209, 226, 263, 305, 305, 350, 350, 391, 407, 419, 419, 420, 420, 748, 748, 779, 779, 943, 968, 972, 995], "L": [-39, 37, 60, 76, 95, 103, 114, 133, 169, 173, 179, 187, 187, 190, 219, 225, 234, 240, 267, 292, 299, 334, 349, 367, 403, 419, 428, 450, 752, 784, 809, 876, 902, 950, 954, 1006], "M": [5, 16, 45, 54, 78, 113, 122, 147, 147, 165, 172, 183, 195, 208, 212, 232, 240, 241, 268, 290, 299, 322, 349, 380, 409, 414, 417, 461, 751, 785, 798, 893, 899, 950, 950, 1015]}, "dispersion_cm-1": {"(ζ, 0, 0)": {"ζ = 0": [0, 0, 0, 24, 32, 41, 97, 99, 99, 134, 144, 145, 189, 196, 196, 220, 242, 255, 305, 314, 351, 351, 361, 398, 411, 415, 428, 428, 746, 780, 780, 872, 953, 954, 956, 989], "ζ = 1/4*": [18, 30, 42, 43, 75, 86, 122, 128, 132, 134, 161, 172, 185, 186, 203, 206, 232, 261, 291, 308, 331, 331, 359, 383, 413, 418, 421, 443, 749, 782, 790, 879, 924, 952, 953, 1007], "ζ = 1/2": [5, 16, 45, 54, 78, 113, 122, 147, 147, 165, 172, 183, 195, 208, 212, 232, 240, 241, 268, 290, 299, 322, 349, 380, 409, 414, 417, 461, 751, 785, 798, 893, 899, 950, 950, 1015]}, "(ζ, ζ, 0)": {"ζ = 0": [0, 0, 0, 24, 32, 41, 97, 99, 99, 134, 144, 145, 189, 196, 196, 220, 242, 255, 305, 314, 351, 351, 361, 398, 411, 415, 428, 428, 746, 780, 780, 872, 953, 954, 956, 989], "ζ = 1/3*": [-25, 25, 25, 102, 102, 114, 137, 147, 147, 186, 188, 188, 199, 199, 203, 207, 230, 230, 279, 300, 300, 324, 353, 353, 396, 423, 423, 463, 770, 770, 799, 897, 897, 949, 949, 1012], "ζ = 1/2": [5, 16, 45, 54, 78, 113, 122, 147, 147, 165, 172, 183, 195, 208, 212, 232, 240, 241, 268, 290, 299, 322, 349, 380, 409, 414, 417, 461, 751, 785, 798, 893, 899, 950, 950, 1015]}, "(0, 0, ζ)": {"ζ = 0": [0, 0, 0, 24, 24, 41, 97, 99, 99, 144, 144, 158, 189, 189, 196, 196, 220, 267, 305, 305, 351, 351, 398, 400, 411, 411, 428, 428, 746, 746, 780, 780, 944, 956, 989, 989], "ζ = 1/4*": [-24, -24, 34, 34, 41, 51, 97, 100, 100, 147, 148, 148, 175, 175, 205, 205, 223, 265, 305, 305, 351, 351, 393, 405, 413, 413, 425, 425, 747, 747, 779, 779, 943, 960, 980, 994], "ζ = 1/2": [-39, -39, 42, 48, 48, 82, 96, 100, 100, 129, 155, 155, 163, 163, 209, 209, 226, 263, 305, 305, 350, 350, 391, 407, 419, 419, 420, 420, 748, 748, 779, 779, 943, 968, 972, 995]}}, "density_of_states": {"bin_width_cm-1": 100, "percent_of_modes": [13, 24, 15, 13, 11, 0, 0, 7, 4, 9, 2], "percent_imaginary": 1.6}, "mean_frequency_cm-1": null, "zero_point_energy_meV_per_atom": null, "vibrational_entropy_J_per_K_mol_atoms": null, "isochoric_heat_capacity_J_per_K_mol_atoms": null}, "structure": {"cell": {"a": 5.615, "c": 7.291}, "sites": [["Ba", "1a", 0, 0, 0], ["Hf", "1b", 0, 0, 0.5], ["V", "2d", "1/3", "2/3", 0.2482], ["O", "2d", "1/3", "2/3", 0.0231], ["O", "6i", 0.1644, 0.8356, 0.3215]], "relaxed_in": "r²SCAN", "starting_structure": "a calculated one, made by putting other elements into a structure from the Materials Project or the Crystallography Open Database and relaxing it with the learned potential PET-OMat"}, "ground_state": {"method": "r²SCAN", "program": "our DFT code", "energy_above_hull_meV_per_atom": 0, "magnetic_order": "none"}, "notes_on_the_results": {"notes": ["There are imaginary modes at 2 of the 4 wavevectors that were calculated. The lowest calculated mode is 39i cm⁻¹ at A. It has 65% of its kinetic energy on Ba and 32% on O, and moves the atoms mostly perpendicular to c. Ba moves furthest. So the crystal would distort at 0 K, unless zero-point motion prevents it. Heat can make such a structure stable, which harmonic phonons can't show.", "The optical frequencies at Γ are without the shift of the longitudinal modes, which takes none above the highest.", "The sums over the modes don't count as values, since they need every mode to be real. With every imaginary mode, which is 1.6% of all, taken as a real one of the same size, the sums over the zone give a mean frequency of 367 cm⁻¹, a zero-point energy of 68.3 meV per atom, and at 298 K an entropy of 24.4 and a heat capacity of 18.8 J/(K·mol of atoms). The lowest gap in the spectrum runs from 463 to 746 cm⁻¹."]}, "run_times": {"this_property": ["Our DFT code, r²SCAN single point, 13 runs (12 atoms, 4×4×4 k-mesh): 14 to 30 s each on 4 vCPUs, summing to 5.5 min.", "Our DFT code, r²SCAN single point, 29 runs (24 atoms, 32 k-points): 13 to 18 s each on 16 vCPUs (AMD EPYC), summing to 7.6 min.", "Our DFT code, r²SCAN DFPT permittivity and Born charges with their ground state (12 atoms, 4×4×4 k-mesh, further k-points of its own for the field's response): 11 s on 16 vCPUs (AMD EPYC).", "phonopy, phonon spectrum and thermal properties from given force constants (12 atoms): 7 s on 4 vCPUs (Intel Xeon).", "phonopy, phonon density of states from given force constants (12 atoms): 3 s on 4 vCPUs (Intel Xeon).", "phonopy, phonon dispersion from given force constants (12 atoms): 2 s on 4 vCPUs (Intel Xeon).", "Together these used 2.5 vCPU-hours."]}}